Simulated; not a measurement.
{"formula": "C9H14AgN3O5", "space_group": "P-1", "property": "band gap under pressure", "method": {"name": "r²SCAN+rVV10, from cells of slightly less and more volume with the shape and atoms relaxed, at 0 K", "program": "dft", "known_error": "In our tests of r²SCAN on nine mostly stiff crystals without moments, the gap's dE/d ln V was on average 1.0 eV from the measured one and its dE/dP 7 meV per GPa, though a soft crystal's error per GPa can be many times that."}, "notes": ["Its molecules, chains or layers are only weakly bound to one another, so the modulus, and any slope per GPa, is rough.", "The remaining notes are on the crystal's structure and ground state.", "r²SCAN+rVV10 puts Cu's and Ag's filled d levels too high, so such a compound's gap is typically 0.6 to 1.1 eV too narrow, and can close."], "structure": {"cell": {"a": 7.111, "b": 9.043, "c": 9.899, "alpha": 70.93, "beta": 73.24, "gamma": 81.5}, "sites": [["Ag", "2i", 0.0912, 0.3609, 0.4147], ["C", "2i", 0.1267, 0.9807, 0.2065], ["C", "2i", 0.1656, 0.8886, 0.1121], ["C", "2i", 0.1923, 0.1314, 0.1488], ["C", "2i", 0.2535, 0.6155, 0.7237], ["C", "2i", 0.2642, 0.9422, 0.9642], ["C", "2i", 0.2911, 0.1882, 1.0003], ["C", "2i", 0.3265, 0.0942, 0.9073], ["C", "2i", 0.4599, 0.6531, 0.7138], ["C", "2i", 0.4375, 0.1522, 0.7475], ["O", "2i", -0.0338, 0.6977, 0.2854], ["O", "2i", 0.1772, 0.635, 0.1025], ["O", "2i", 0.222, 0.0414, 0.4988], ["O", "2i", 0.4467, 0.0655, 0.6681], ["O", "2i", 0.4847, 0.7188, 0.2968], ["N", "2i", 0.0994, 0.7297, 0.1702], ["N", "2i", 0.1846, 0.7019, 0.5904], ["N", "2i", 0.3875, 0.4001, 0.401], ["H", "2i", 0.0508, 0.9353, 0.3221], ["H", "2i", 0.1499, 0.6436, 0.8189], ["H", "2i", 0.1702, 0.8199, 0.5786], ["H", "2i", 0.1689, 0.2036, 0.2217], ["H", "2i", 0.2495, 0.4901, 0.7418], ["H", "2i", 0.2891, 0.6932, 0.4967], ["H", "2i", 0.2859, 0.057, 0.5681], ["H", "2i", 0.2922, 0.8681, 0.8933], ["H", "2i", 0.3341, 0.0068, 0.4287], ["H", "2i", 0.3446, 0.3051, 0.9551], ["H", "2i", 0.4122, 0.3431, 0.5025], ["H", "2i", 0.4035, 0.5164, 0.3795], ["H", "2i", 0.4691, 0.7791, 0.69], ["H", "2i", 0.4941, 0.5942, 0.8202]], "relaxed_in": "r²SCAN+rVV10", "starting_structure": "a measured one from the Crystallography Open Database"}, "values": {"gap_slope_with_pressure_meV_per_GPa": -188, "gap_slope_with_log_volume_eV": 3.06, "least_direct_gap_slope_with_log_volume_eV": 3.19, "hydrostatic_bulk_modulus_GPa": 16.3}, "ground_state": {"method": "r²SCAN+rVV10", "program": "dft", "energy_above_hull_meV_per_atom": 269, "band_gap_eV": 1.26, "magnetic_order": "none"}, "notes_on_the_results": {"notes": ["With 2% less and more volume (steps of 0.02 in ln V), and the shape and atoms relaxed, the pressure changes by +0.36 and −0.30 GPa, which is a bulk modulus of 16.3 GPa. Each 1% of volume changes a by 0.15%, b by 0.61% and c by 0.50%, and the angles too.", "The r²SCAN+rVV10 gap changes by −62 meV when squeezed and by +60 meV when stretched, so dE/d ln V is 3.06 eV and dE/dP is −187.7 meV per GPa.", "The least direct gap changes by −65 meV when squeezed and by +62 meV when stretched, so its dE/d ln V is 3.19 eV and its dE/dP is −195.7 meV per GPa.", "The remaining notes are on the crystal's structure and ground state.", "Its volume ends 7% smaller and its cell's b ends 7% shorter than in the measured structure from which it began. The calculation leaves out thermal and zero-point expansion."]}, "run_times": {"this_property": ["r²SCAN+rVV10 relaxation in a fixed cell, 11 runs (64 atoms, 72 k-points): from 35 s (1 step) to 4.8 min (9 steps) on 16 vCPUs (Intel Xeon), summing to 25 min.", "r²SCAN+rVV10 single point with band energies, 3 runs (64 atoms, bands at 65 k-points): from 30 s (24 k-points) to 36 s (18 k-points) on 16 vCPUs (Intel Xeon), summing to 1.7 min.", "Together these used 7.0 vCPU-hours."]}}